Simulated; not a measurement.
{"what": "The least recoil energy that knocks HfF off a surface, as in sputtering and in the ion step of plasma atomic layer etching", "surface": "a rearranged form of bare monoclinic HfO₂(001), then modified (O replaced by 2 F: 9 in the cell, or 8.5 per nm²)", "kick": "It's given to the group HfF, led by its Hf, along the outward normal. All its atoms get the same velocity, whereas a real collision usually hits one. Of a recoil of the Hf alone, only 90% would be the motion of the group as a whole, so its threshold could be quite different.", "series": "Other records change the material, its ending, the modifier, its coverage, the kicked atoms or the angle.", "method": "Born–Oppenheimer molecular dynamics in plane-wave PAW DFT, with r²SCAN in VASP, a cutoff of 400 eV and no dipole correction. It has Γ alone, Gaussian smearing of 0.08 eV, whose free energy it follows, and the PAW files F, Hf_pv and O.", "search": "The kicked atoms are given one common velocity, and the rest start still, at 0 K. Velocity Verlet moves them on VASP's forces, with no thermostat and a time step that keeps each move under about 0.1 Å. As bonds stretch, the electrons are solved again from spin-polarised starts, and a lower state is taken. A trial near the threshold then goes back to about where that state became the lower. The energy that it still gains is added to the outward motion of the kicked atoms and their ligands. A trial ends once the leading atom has turned back, or has come clear, with whatever it carries, by 2.5 Å more than the covalent radii's sum and at least 4 Å, or by 0.8 Å less once it's over the whole slab and pulled by under 0.2 eV/Å. One that does neither in 1.6 ps or 700 steps, or that nears the slab's next image, counts as not leaving. One that is clear counts as leaving if it has energy to spare. That is its kinetic energy along the normal, less the binding that remains and the numerical drift of the total energy, of which a hot molecule, or one with atoms that weren't kicked, is charged only its rise's share. The binding comes from the slab and the fragment calculated apart, each neutral and as it stands. Kicks are tried until one that takes it off and one that doesn't lie within 6%. That assumes that a stronger kick never does less, which can fail where the atom runs into others or can take them with it. Where that seemed likely, a weaker kick was tried too.", "limits": "This is one site and one direction, and counts only the first flight. What leaves is taken to be neutral, and the electrons stay in their lowest state that was found. Their total spin is free to change, which a real flight may be too quick for, and would then cost more. There are no vibrations, which would spread the threshold, and no spin–orbit coupling, which would lower it for a heavy open-shell atom. It isn't the ion energy at which sputtering begins, since an ion passes on only part of its energy, and that has to be turned outwards.", "check_against_measurements": "Three thresholds in r²SCAN were checked against electron-beam damage. A threshold's largest part is the energy to free an atom, which was checked by 24 elements' cohesive energies, without zero-point or spin–orbit terms. In r²SCAN those are a mean of 0.36 eV (6%) off, and the differences between elements 0.51 eV (25%), of which 94% have the right sign. The three thresholds meet the marks that were set beforehand, and those differences miss theirs, of 20%. Neither check has a surface of this sort, so it's unchecked.", "slab": "Hf₃₂F₁₈O₅₅, over 106 Å². The slab was cut from the bulk crystal, with 4 trilayers, of which the lowest is held. Its back is bare and relaxed. All that, and any count in its name, describes the surface as it was first made. A further search with nothing added, on learned potentials and then in DFT, found a rearranged form, which is the start here. Its energy against the first, in eV a cell, is -0.35 in r²SCAN+rVV10, -0.07 in RPBE and -0.15 in rev-vdW-DF2. Back bonds broken: 2 Hf–O. New ones: 2 Hf–O. A real surface needn't have this form. The modified layer is the lowest, in r²SCAN+rVV10 in our DFT code, of those that learned potentials proposed after 14,889 trial structures. A plasma leaves a layer that is less ordered, and often thicker. Its lattice is r²SCAN+rVV10's, from our DFT code. Its free atoms were relaxed in r²SCAN in VASP, to a largest force of 0.04 eV/Å.", "the_kicked_atoms": {"about": "In r²SCAN, before the kick. Bonds are judged by distance, up to 1.25 times the covalent radii's sum, but none is counted between a compound's cations, and only one for an H on a non-metal. Bader's charges scatter by about 0.1 e between like atoms.", "kicked_mass_Da": 197.5, "depth_of_the_Hf_under_the_highest_atom_Å": 1.57, "bonds_to_the_rest_Å": {"Hf–O": [2.23], "Hf–F": [2.05, 2.05, 2.07, 2.08, 2.29]}, "bonds_within_the_group_Å": {"Hf–F": [1.87]}, "Bader_charges_e": {"the_kicked_Hf": 2.79, "the_whole_group": 2.15, "mean_of_the_atoms_that_hold_it": {"F": -0.74, "O": -1.37}}, "the_slab's_gap_on_these_k_points_eV": 4.28}, "frozen_removal_energy": {"about": "The energy to take the kicked atoms far away with every atom frozen, theirs and the slab's, as single points on the r²SCAN structure. The slab and the free atoms are each neutral, and each the lowest that a few starting spins led to. The other methods start from r²SCAN's electronic states, and only rVV10 has long-range dispersion. Nothing relaxes, so it's more than a desorption energy.", "eV": {"r²SCAN": 21.46, "r²SCAN+rVV10": 21.83, "PBEsol": 20.62, "RPBE": 18.54, "HSE06": 21.92}, "the_methods": "agree that it costs energy", "spread_eV": 3.38, "spread_%_of_r²SCAN's": 15.8, "moments_in_r²SCAN_μB": {"free HfF": 1, "the slab that is left": 2.98}}, "trials_in_r²SCAN": [{"kick_eV": 5.704, "outcome": "the Hf turned back", "after_fs": 413, "steps_calculated": 139, "highest_rise_of_the_group's_centre_Å": 2.97, "drift_of_the_total_energy_%_of_the_kick": 12.7}, {"kick_eV": 6.018, "outcome": "HfF₄ comes clear, but would fall back", "after_fs": 563, "steps_calculated": 189, "highest_rise_of_the_group's_centre_Å": 4.34, "binding_that_remains_eV": 0.14, "spare_eV": -0.21, "drift_of_the_total_energy_%_of_the_kick": 16.2}, {"kick_eV": 6.349, "outcome": "HfF₄ leaves", "after_fs": 425, "steps_calculated": 143, "highest_rise_of_the_group's_centre_Å": 4.2, "binding_that_remains_eV": 0.07, "spare_eV": 0.17, "drift_of_the_total_energy_%_of_the_kick": 13.6}, {"kick_eV": 6.698, "outcome": "HfF₄ leaves", "after_fs": 399, "steps_calculated": 135, "highest_rise_of_the_group's_centre_Å": 4.38, "binding_that_remains_eV": 0.06, "spare_eV": 0.45, "drift_of_the_total_energy_%_of_the_kick": 12.1}, {"kick_eV": 7.066, "outcome": "HfF₄ leaves", "after_fs": 397, "steps_calculated": 136, "highest_rise_of_the_group's_centre_Å": 4.69, "binding_that_remains_eV": 0.03, "spare_eV": 0.76, "drift_of_the_total_energy_%_of_the_kick": 12.5}, {"kick_eV": 10.92, "outcome": "HfF₄ leaves", "after_fs": 212, "steps_calculated": 80, "highest_rise_of_the_group's_centre_Å": 4.62, "kinetic_energy_along_the_normal_eV": 4.59, "binding_that_remains_eV": 0.11, "spare_eV": 4.16, "drift_of_the_total_energy_%_of_the_kick": 4.6}, {"kick_eV": 18.2, "outcome": "HfF₄ leaves", "after_fs": 115, "steps_calculated": 54, "highest_rise_of_the_group's_centre_Å": 3.76, "kinetic_energy_along_the_normal_eV": 11.67, "binding_that_remains_eV": 0.04, "spare_eV": 11.29, "drift_of_the_total_energy_%_of_the_kick": 2.4}, {"kick_eV": 30.34, "outcome": "HfF₄ leaves", "after_fs": 88, "steps_calculated": 54, "highest_rise_of_the_group's_centre_Å": 3.91, "kinetic_energy_along_the_normal_eV": 21.06, "binding_that_remains_eV": 0.11, "spare_eV": 20.65, "drift_of_the_total_energy_%_of_the_kick": 1.2}], "the_slowest_flight_that_left": {"about": "The rise, the kinetic energy and the pull are along the normal, for the centre of mass of the kicked atoms with any ligands that hung on them, less any that have broken away. Their moment is that within the PAW spheres, which hold only part of it.", "columns": ["fs", "rise_Å", "kinetic_energy_eV", "the_cell's_potential_energy_eV", "pull_back_eV_per_Å", "moment_μB"], "rows": [[23.04, 0.55, 5.11, 1.02, 3.46, 0.0], [47.04, 1.04, 3.36, 2.01, 3.39, 0.0], [77.04, 1.52, 2.05, 2.51, 2.13, 0.0], [116.04, 2.01, 1.37, 3.17, 0.0], [167.04, 2.53, 0.89, 3.58, -0.04, 0.0], [229.57, 3.01, 0.47, 4.32, -0.23, 0.0], [310.56, 3.51, 0.37, 4.52, 0.49, 0.0], [391.56, 4.0, 0.36, 4.42, -0.31, 0.0]], "hardest_pull_eV_per_Å": 3.68, "at_a_rise_of_Å": 0.68, "as_HfF₄_comes_clear": {"angle_from_the_normal_deg": 24, "kinetic_energy_of_its_sideways_motion_eV": 0.1, "kinetic_energy_of_its_rotation_and_vibration_eV": 0.44, "kinetic_energy_of_the_slab_eV": 1.23, "largest_move_of_an_atom_of_the_slab_Å": 1.02}}, "tests_of_the_method": {"The frozen removal energy in r²SCAN on a shifted 2×2 mesh": {"eV": 21.49, "difference_eV": 0.04, "difference_%": 0.2}}, "structure": {"about": "In Å, with atoms counted from 0.", "cell": [[10.179, 0.0, 0.0], [0.0, 10.368, 0.0], [0.0, 0.0, 25.0]], "symbols": ["O", "O", "O", "O", "O", "O", "O", "O", "Hf", "Hf", "Hf", "Hf", "Hf", "Hf", "Hf", "Hf", "O", "O", "O", "O", "O", "O", "O", "O", "O", "O", "O", "O", "O", "O", "O", "O", "Hf", "Hf", "Hf", "Hf", "Hf", "Hf", "Hf", "Hf", "O", "O", "O", "O", "O", "O", "O", "O", "O", "O", "O", "O", "O", "O", "O", "O", "Hf", "Hf", "Hf", "Hf", "Hf", "Hf", "Hf", "Hf", "O", "O", "O", "O", "O", "O", "O", "O", "O", "O", "O", "O", "O", "O", "O", "Hf", "Hf", "Hf", "Hf", "Hf", "Hf", "Hf", "Hf", "F", "F", "F", "F", "F", "F", "F", "F", "F", "F", "F", "F", "F", "F", "F", "F", "F", "F"], "positions": [[4.043, 3.686, 2.0], [4.043, 8.87, 2.0], [9.132, 3.686, 2.0], [9.132, 8.87, 2.0], [1.29, 1.035, 2.263], [1.29, 6.219, 2.263], [6.38, 1.035, 2.263], [6.38, 6.219, 2.263], [2.806, 4.949, 2.895], [2.806, 10.134, 2.895], [7.896, 4.949, 2.895], [7.896, 10.134, 2.895], [0.106, 2.399, 3.099], [0.106, 7.583, 3.099], [5.196, 2.399, 3.099], [5.196, 7.583, 3.099], [1.55, 3.67, 3.667], [1.55, 8.854, 3.667], [6.64, 3.67, 3.667], [6.64, 8.854, 3.667], [3.633, 1.3, 3.998], [3.633, 6.484, 3.998], [8.723, 1.3, 3.998], [8.723, 6.484, 3.998], [3.927, 3.971, 4.555], [3.93, 9.165, 4.575], [9.016, 3.98, 4.572], [9.018, 9.16, 4.571], [0.848, 1.617, 5.008], [0.857, 6.807, 5.013], [5.946, 1.624, 5.027], [5.945, 6.815, 5.023], [2.468, 2.809, 5.427], [2.477, 8.0, 5.452], [7.582, 2.8, 5.455], [7.568, 8.011, 5.462], [4.764, 0.213, 5.825], [4.764, 5.39, 5.803], [9.839, 0.21, 5.837], [9.837, 5.411, 5.825], [1.252, 4.204, 6.252], [1.275, 9.393, 6.261], [6.356, 4.176, 6.259], [6.38, 9.431, 6.254], [3.201, 1.299, 6.701], [3.178, 6.468, 6.741], [8.261, 1.286, 6.777], [8.246, 6.473, 6.759], [3.592, 3.823, 7.081], [3.616, 8.995, 7.131], [8.707, 3.814, 7.129], [8.703, 9.012, 7.125], [0.436, 0.941, 7.68], [0.411, 6.14, 7.69], [5.473, 0.912, 7.783], [5.474, 6.028, 7.677], [2.062, 4.966, 8.056], [2.123, 10.155, 8.067], [7.189, 4.961, 8.059], [7.147, 10.118, 8.116], [4.262, 2.426, 8.393], [4.299, 7.488, 8.436], [9.418, 2.351, 8.47], [9.375, 7.575, 8.489], [0.873, 3.527, 8.857], [0.886, 8.748, 8.871], [5.97, 3.498, 8.885], [6.035, 8.492, 8.69], [2.715, 1.398, 9.243], [2.69, 6.496, 9.408], [7.834, 1.34, 9.448], [7.83, 6.483, 9.427], [3.237, 3.958, 9.651], [3.274, 9.13, 9.751], [8.323, 3.967, 9.694], [8.313, 9.12, 9.681], [5.079, 6.708, 10.277], [0.036, 1.572, 10.346], [0.015, 6.822, 10.329], [1.748, 2.699, 10.58], [1.689, 7.983, 10.608], [6.87, 2.867, 10.621], [6.687, 7.993, 10.617], [4.149, -0.127, 11.475], [3.863, 5.393, 11.212], [8.932, 0.23, 11.219], [9.014, 5.463, 11.219], [7.33, 1.376, 11.911], [7.878, 3.88, 12.093], [2.763, 3.746, 12.053], [2.227, 6.452, 11.874], [0.308, 9.267, 11.409], [9.577, 0.74, 12.919], [5.17, 8.542, 12.008], [10.556, 4.102, 11.322], [4.916, 1.796, 10.502], [7.357, 6.511, 11.87], [5.957, -0.291, 10.452], [9.634, 5.948, 12.928], [7.758, -1.296, 12.075], [5.46, 4.1, 11.402], [2.533, 1.147, 11.736], [2.694, -1.379, 12.188], [4.469, 5.841, 12.935], [4.84, 0.628, 13.043]], "held_atoms": [0, 1, 2, 3, 4, 5, 6, 7, 8, 9, 10, 11, 12, 13, 14, 15, 16, 17, 18, 19, 20, 21, 22, 23], "kicked_atoms": [83, 104], "direction_of_the_kick": [0, 0, 1], "moves_of_over_0.2_Å_by_the_end_of_the_trial_at_6.349_eV": {"O 73": [-0.15, -0.12, -0.14], "O 76": [-0.05, 0.14, 0.19], "Hf 79": [-0.14, 0.11, -0.14], "Hf 83": [-0.03, -1.01, 4.37], "F 90": [0.36, 0.47, 0.13], "F 91": [0.32, 0.12, 0.09], "F 93": [-1.36, -0.56, 5.23], "F 95": [0.18, -0.04, -0.14], "F 97": [0.0, -0.36, 0.96], "F 99": [0.53, -0.33, -0.01], "F 101": [3.35, -2.11, 4.58], "F 102": [1.69, -0.49, 1.94], "F 103": [-0.09, -0.45, 0.17], "F 104": [-2.3, -0.67, 2.56]}}, "run_times": ["r²SCAN relaxation in VASP (105 atoms): 704 s on 32 vCPUs (AMD EPYC).", "single point in VASP (r²SCAN), 11 runs (100 to 105 atoms): 120 to 1,301 s each on 32 vCPUs (AMD EPYC, Intel Xeon).", "single points of a free atom or molecule in VASP, in several spin states (r²SCAN), 8 runs (2 to 5 atoms): 89 to 681 s each on 16 vCPUs (AMD EPYC, Intel Xeon).", "a leg of a r²SCAN trajectory in VASP, 15 runs (105 atoms): 766 to 4,759 s each on 32 vCPUs (AMD EPYC, Intel Xeon).", "single points in VASP (r²SCAN, r²SCAN+rVV10, PBEsol, RPBE), 2 runs (103 to 105 atoms): 169 to 1,038 s each on 32 vCPUs (AMD EPYC, Intel Xeon).", "single points of a free atom or molecule in VASP, in several spin states (r²SCAN, r²SCAN+rVV10, PBEsol, RPBE) (2 atoms): 206 s on 16 vCPUs (AMD EPYC).", "r²SCAN single point in VASP, with Bader's charges by critic2 (105 atoms): 131 s on 32 vCPUs (AMD EPYC).", "single points in VASP (r²SCAN, HSE06), 2 runs (103 to 105 atoms): 908 to 2,391 s each on 32 vCPUs (AMD EPYC).", "single points of a free atom or molecule in VASP, in several spin states (r²SCAN, HSE06) (2 atoms): 128 s on 16 vCPUs (AMD EPYC)."]}